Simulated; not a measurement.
{"formula": "MgAg3Au", "space_group": "Cmcm", "property": "optical response and colour of a metal", "method": {"name": "r²SCAN", "program": "dft", "known_error": "In our tests on 21 metals, its reflectance near 633 nm missed the measured one by 4 percentage points in the median, but by 19 to 28 in copper, TiN and AuAl₂, and in an earlier test by 38 in VN."}, "notes": ["The spectrum is that of independent particles, without local fields or spin–orbit coupling. The free electrons' damping isn't calculated, but taken as 0.1 eV. The transitions between bands are smeared by 0.1 eV, and their lifetimes, which would smooth peaks and dips, are left out.", "A reflectance is a flat surface's at normal incidence, and the colour is that of its mirror reflection in daylight. They and ε are means over polarisations. The film is free-standing and has that mean ε, and the sunlight is AM1.5G. The sphere is far smaller than the wavelength, and a value for a range is a mean over photon energy.", "r²SCAN puts the filled d bands of Ag and Au too high, so any transitions from them begin too low, in a true metal by some tenths of an eV.", "The lowest plasmon is taken as the first energy at which ε₁ rises through zero with an ε₂ under 2, or under 5 if that zero is sharp."], "values": {"unscreened_plasma_energy_of_free_electrons_eV": 7.11, "least_unscreened_plasma_energy_over_polarisations_eV": 6.69, "polarisation_of_plasmon_and_onset": "along a", "lowest_plasmon_eV": null, "interband_onset_eV": null, "reflectance_percent": {"450 nm": 66, "550 nm": 89, "633 nm": 91, "650 nm": 91}, "permittivity_at_633_nm": {"ε1": -18, "ε2": 4.0}, "interband_ε2": {"0.5 eV": 136, "0.75 eV": 58, "1 eV": 26, "1.25 eV": 13, "1.5 eV": 7.4, "2 eV": 3.1, "3 eV": 3.6, "5 eV": 3.9}, "plasmonic_quality_−ε1/ε2_at_633_nm": 4.7, "colour_CIELAB": {"L*": 95, "a*": -4, "b*": 16, "C*": 16}, "sunlight_absorbed_by_an_opaque_piece_percent": 14, "daylight_through_a_10_nm_film_percent": 51, "width_of_hyperbolic_range_eV": 0.0, "absorption_of_a_small_sphere_in_water_um2_per_um3": {"400 to 700 nm": 36, "700 to 1350 nm": 1.1}, "mean_interband_ε2_from_800_to_2500_nm": 40}, "structure": {"cell": {"a": 4.103, "b": 21.168, "c": 3.987}, "sites": [["Mg", "4c", 0, 0.1501, 0.25], ["Ag", "4c", 0, 0.5494, 0.25], ["Ag", "4c", 0, 0.7501, 0.25], ["Ag", "4c", 0, 0.9497, 0.25], ["Au", "4c", 0, 0.3508, 0.25]], "relaxed_in": "r²SCAN", "starting_structure": "a calculated one from the Alexandria database"}, "ground_state": {"method": "r²SCAN", "program": "dft", "energy_above_hull_meV_per_atom": 32, "magnetic_order": "none"}, "notes_on_the_results": {"notes": ["The free electrons' plasma energy is 7.11 eV (7.5 along a, 7.1 along b and 6.7 along c). The plasmon is given for light polarised along a, where the crystal conducts best. That polarisation's ε₁ first rises through zero at 7.12 eV, but with an ε₂ of 2.3 that is too damped to count as a plasmon. With such a loss a zero counts only if its width is under a fifth of its energy, and this one's width is more than that energy. That polarisation has no plasmon up to 23 eV.", "Up to 8 eV, the mean ε₂ of the transitions between bands has a local peak of 5.4 at 3.7 eV. For light polarised along a, the ε₂ of the transitions between bands is already over 1 at 0.3 eV, the lowest energy that is looked at, so no onset is given.", "Between 0.5 and 5 eV, a small sphere of it in water absorbs with its most prominent peak at 2.91 eV, where its cross-section for each volume is 87 μm² per μm³ and ε is −3.6 + 3.2i for the polarisation that absorbs most. By 5 eV that cross-section has risen further, to 106. The sphere's plasmon needs ε₁ near −3.5 and a small ε₂.", "From 7.04 eV to 7.44 eV, ε₁ is negative for one polarisation and positive for another. But to count as hyperbolic it has to be larger in size than ε₂ in both, and no such range is 0.05 eV wide. Within that stretch it comes nearest at 7.21 eV, where ε is 0.05 + 2.2i along a, −0.05 + 2.2i along b and 0.04 + 2.3i along c."]}, "run_times": {"this_property": ["r²SCAN single point with independent-particle optics (10 atoms, 336 k-points, 84-point k-mesh for the optics, 142 bands, k·p interpolation between the k-points): 98 s on 4 vCPUs (AMD EPYC)."]}}